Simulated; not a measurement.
{"formula": "Ba3Nb2O7", "space_group": "Cmmm", "property": "relaxed structure and formation energy", "method": {"name": "r²SCAN+rVV10", "program": "dft", "known_error": "On layered crystals in our tests, it missed measured formation enthalpies by 0.08 eV per atom and volumes by 1.9% on average. Its competing phases and elements may have used any of our builds. Put on one zero, their energies agreed within 0.13 meV per atom in nine of ten, but about one magnetic run in fifty ended in another state."}, "notes": ["A learned potential took the relaxation's first steps, and DFT finished it. No distortion of lower symmetry was looked for, except any that an order of spins or orbitals brings, so the crystal may be unstable against one.", "The hull is built from a list of measured and predicted phases of these elements, in the same method. Most of those were relaxed by a learned potential and then loosely by DFT, which in a few left the potential's cell as it was.", "In our tests the cohesive energies of 22 transition metals missed by 0.4 eV per atom on average, and a compound carries its elements' errors in proportion.", "The states at the Fermi level are averaged over about 0.1 eV.", "A label such as Ba1 counts that element's sites, in the structure's order.", "The formation energy is relative to bcc Ba, bcc Nb and O₂ molecules."], "values": {"formation_energy_eV_per_atom": -3.06, "energy_above_hull_meV_per_atom": 80, "cohesive_energy_eV_per_atom": 6.41, "band_gap_eV": 0.0, "states_at_fermi_level_per_eV_per_atom": 0.24, "unenhanced_sommerfeld_coefficient_mJ_per_K2_per_mol_of_atoms": 0.56, "density_g_per_cm3": 6.52, "volume_Å3_per_atom": 15.07, "magnetic_order": "none", "dimensions_of_bonding": 3, "is_polar": false, "nearest_neighbours_Å": {"Nb–O": 2.01, "Ba–O": 2.79}, "neighbours": {"Ba1": "12 O (4 at 2.87, 4 at 2.88 and 4 at 2.91 Å) [BaO₁₂ cuboctahedron]", "Ba2": "10 O (8 at 2.79 to 2.87 and 2 at 3.50 Å) and 4 Nb at 3.46 Å", "Nb": "6 O at 2.01 to 2.07 Å [NbO₆ octahedron]", "O1, O2 and O3": "2 Nb at 2.01 to 2.07 Å (180° apart) and 4 Ba at 2.79 to 2.91 Å", "O4": "1 Nb at 2.04 Å and 6 Ba (4 at 2.87 and 2 at 3.50 Å)"}, "shortest_distances_of_other_pairs_Å": {"Ba–Ba": 3.61}, "lowest_mixture_of_other_formulas": [{"formula": "Ba4Nb3O10", "space_group": "I4/mmm", "share_of_atoms": 0.944, "formation_energy_eV_per_atom": -3.154, "structure_is_from": "Alexandria"}, {"formula": "BaO", "space_group": "Fm-3m", "share_of_atoms": 0.056, "formation_energy_eV_per_atom": -2.831, "structure_is_from": "the Materials Project"}], "energy_above_that_mixture_meV_per_atom": 76}, "structure": {"cell": {"a": 4.102, "b": 21.947, "c": 4.018}, "sites": [["Ba", "2a", 0, 0, 0], ["Ba", "4i", 0, 0.1824, 0], ["Nb", "4j", 0, 0.4057, 0.5], ["O", "2c", 0.5, 0, 0.5], ["O", "4i", 0, 0.4056, 0], ["O", "4j", 0, 0.094, 0.5], ["O", "4j", 0, 0.3128, 0.5]], "relaxed_in": "r²SCAN+rVV10", "before_relaxation": {"source": "a calculated one from the Alexandria database", "space_group": "Cmmm", "cell": {"a": 4.156, "b": 23.188, "c": 4.107}, "sites": [["Ba", "2a", 0, 0, 0], ["Ba", "4i", 0, 0.1743, 0], ["Nb", "4j", 0, 0.4091, 0.5], ["O", "2c", 0.5, 0, 0.5], ["O", "4i", 0, 0.4093, 0], ["O", "4j", 0, 0.0905, 0.5], ["O", "4j", 0, 0.3205, 0.5]]}}, "notes_on_the_results": {"notes": ["Through its 12 O, Ba1 shares faces with 6 Ba and 8 Nb, and corners with 12 Ba. Through its 10 O, Ba2 shares faces with 7 Ba and 4 Nb, edges with 4 Ba, and corners with 8 Ba and 2 Nb. Through its 6 O, Nb shares faces with 8 Ba, and corners with 2 Ba and 5 Nb (Nb–O–Nb 180°).", "The strongest bonds, judged by their lengths, form layers, but the longer bonds between those, of which the shortest is Ba–O at 3.50 Å, add up to enough for the network to count as three-dimensional. They wouldn't if all were about 0.1 Å longer, so calling it three-dimensional says little about how firmly the layers hold.", "The crystal lies 80 meV per atom above another structure of this formula, one from OQMD in space group I4/mmm. That structure has a formation energy of −3.140 eV per atom and 15.0 Å³ per atom, and is listed with 12 atoms in its primitive cell. On its own mesh of k-points, that structure's gap is zero in r²SCAN+rVV10.", "No lower state came from starting with parallel or opposed spins."]}, "run_times": {"relaxation_and_ground_state": ["The learned potential PET-MAD, first guess at the structure, which DFT may not use (12 atoms): 14 s on 4 vCPUs (AMD EPYC).", "r²SCAN+rVV10 single point, 8 runs (12 atoms): from 7 s (100 k-points, light settings) to 16 s (100 k-points, spin-polarised, light settings) on 4 vCPUs (AMD EPYC), summing to 96 s.", "r²SCAN+rVV10 single point, 6 runs: from 7 s (24 atoms, 50 k-points, spin-polarised, light settings) to 12 s (24 atoms, 70 k-points, spin-polarised, light settings) on 16 vCPUs (AMD EPYC), summing to 54 s.", "r²SCAN+rVV10 relaxation, 2 runs (12 atoms): 11 s (243 k-points, 8 steps) and 14 s (528 k-points, 4 steps) on 16 vCPUs (AMD EPYC).", "r²SCAN+rVV10 single point with band energies (12 atoms, 240 k-points, bands at 212 k-points): 14 s on 16 vCPUs (AMD EPYC).", "Together these used 32 vCPU-minutes."]}}